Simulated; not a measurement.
{"title": "Diffusion of Ag through ZrN, by N vacancies", "series": ["Ag in conducting nitrides, on a non-metal's site", "Guests in ZrN, on the N site"], "method": "Plane-wave PAW DFT in our DFT code, in a neutral periodic cell of the ideal crystal, of fixed size, at 0 K, with no zero-point energy or spin–orbit coupling. The learned potential PET-OMat-S 1.0 proposed starting structures, and gives none of the values. r²SCAN relaxed them with quicker settings: a 2×2×2 k-mesh, a smearing of 0.2 eV, coarser grids, larger cores for a host's late metals, and plane waves that fade out around 390 eV. r²SCAN's energies are single points at those structures, on a 6×6×6 mesh (interpolated from a coarser one) with that cutoff at 510 eV and a search for lower electronic and magnetic states, and are extrapolated from a smearing of 0.1 eV to none. PBEsol, RPBE and optB86b-vdW gave single points on the coarse mesh, with spin only where r²SCAN has moments and with those structures stretched to each one's own lattice, and take r²SCAN's correction for the mesh. HSE06 did likewise at r²SCAN's lattice, for r²SCAN's lowest form and highest saddle alone, though a hybrid on so coarse a mesh is unreliable in a conductor.", "search": "The potential found 4 forms and tried 41 paths between them. r²SCAN then made 5 relaxations, screened the saddles that could matter by single points, and made 5 climbing-image elastic bands, from bent starts. No saddle's vibrations were calculated. The search allows one vacancy, within 5.9 Å of the guest, and at most one host atom on a wrong site, so it leaves out clusters of vacancies. This is diffusion through the perfect lattice, while in a real film grain boundaries are often much faster.", "definitions": "The migration barrier is the highest saddle of the lowest path found on which the guest can travel without end, over the defect's lowest form. The pair has to travel as a whole, so the vacancy must also get round the guest, or leave it and come back. A binding energy is positive where the two attract. The activation energies are the highest saddle over the lone guest on its site, with and without the cost of making the vacancy, and hold at low temperature while few guests are paired. But where a vacancy costs less than the binding energy, most guests on these sites are paired in equilibrium, so the one with equilibrium vacancies counts from the pair, and equals the migration barrier. Clusters aren't allowed for. A guest that prefers another sort of site has to pay that difference too. A removed host atom goes to a reservoir at either of two limits. Each is where the host meets that pure element (hexagonal close-packed Zr; N₂ gas) or, if that comes first, where the other element's vacancies cost nothing. Each method has its own limits, which are named as in r²SCAN. These are outer bounds, which ignore antisites, the host's other compounds and any that the guest would form. A relaxation volume is by how much the defect would swell a free crystal, and directions are on the conventional cell's three axes.", "known_errors": "Against measurements, the main method's activation energies with equilibrium vacancies, taken at a pure element's chemical potential or midway between the two and not at these records' narrower limits, were 51% off on average (2.25 eV, and at worst 101% too high, for Mo in MoSi₂) for 10 cases in TiC, ZrC, NbC, NiAl, MoSi₂, TiSi₂, CoSi₂ and TiN, and 9 were too high. That misses our mark for the values. The other functionals erred alike. The cell's size and the search's limits explain a part. The rest, which wasn't tested, is probably that real samples are off stoichiometry, and diffuse by clusters of defects or along boundaries. So diffusion in a real film may be many decades faster. The barrier wasn't checked apart from the other terms. In tests, a final mesh 1.6 times as dense moved 9 barriers by 0.01 eV on average (0.4% of their size, and 0.03 eV at most), and 21 vacancies' formation energies by 0.03 eV on average (1.4% of their size, and 0.13 eV at most). Cells of twice the size moved 14 barriers by 0.09 eV on average (3.0% of their size, and 0.39 eV at most), and 12 vacancies' formation energies by 0.07 eV on average (2.3% of their size, and 0.29 eV at most). VASP in our DFT code's place moved 7 barriers by 0.01 eV on average (0.3% of their size, and 0.02 eV at most), and 4 vacancies' formation energies by 0.01 eV on average (0.3% of their size, and 0.02 eV at most). The search can miss a lower path or form. Of 53 routes that a test searched again, twice as hard and with other potentials, 4 ended with a saddle or a resting form over 0.1 eV lower, and 2 with one that much higher, by up to 23% of the barrier. Binding energies are less sure in proportion. The denser mesh moved 7 of them by 0.03 eV on average (9% of their size, and 0.06 eV at most), and the larger cells moved 10 by 0.04 eV (10%, and 0.14 eV at most).", "host": {"name": "ZrN", "structure": "rock salt", "space_group": "Fm-3m (225)", "r²SCAN lattice constants, Å": [4.586, 4.586, 4.586], "r²SCAN bulk modulus, GPa": 262, "supercell": "128 sites, at least 12.97 Å from their images", "formation energy, eV per atom": {"r²SCAN": -1.94, "PBEsol": -1.94, "RPBE": -1.54, "optB86b-vdW": -1.95}, "r²SCAN mean Bader charges, e": {"Zr": 1.98, "N": -1.98}, "r²SCAN chemical potentials, in eV from the pure elements'": {"Zr-rich (where N vacancies cost nothing)": {"Zr": -0.4, "N": -3.48}, "N-rich (where Zr vacancies cost nothing)": {"Zr": -2.62, "N": -1.26}}}, "values": {"migration barrier, eV": {"r²SCAN": 3.25, "PBEsol": 3.3, "RPBE": 3.0, "optB86b-vdW": 3.29, "HSE06": 3.1}, "vacancy's formation energy, eV": {"against pure N": {"r²SCAN": 3.48, "PBEsol": 3.4, "RPBE": 2.63, "optB86b-vdW": 3.5}, "Zr-rich (where N vacancies cost nothing)": {"r²SCAN": 0.0, "PBEsol": 0.0, "RPBE": 0.0, "optB86b-vdW": 0.0}, "N-rich (where Zr vacancies cost nothing)": {"r²SCAN": 2.22, "PBEsol": 2.97, "RPBE": 1.97, "optB86b-vdW": 2.82}}, "activation energy with equilibrium vacancies, eV": {"Zr-rich (where N vacancies cost nothing)": {"r²SCAN": 3.25, "PBEsol": 3.3, "RPBE": 3.0, "optB86b-vdW": 3.29}, "N-rich (where Zr vacancies cost nothing)": {"r²SCAN": 5.42, "PBEsol": 6.23, "RPBE": 4.94, "optB86b-vdW": 6.07}}, "binding energy of the lowest pair, eV": {"r²SCAN": 0.05, "PBEsol": 0.04, "RPBE": 0.03, "optB86b-vdW": 0.03}, "activation energy at a fixed concentration of vacancies, eV": {"r²SCAN": 3.2, "PBEsol": 3.26, "RPBE": 2.97, "optB86b-vdW": 3.25}, "r²SCAN binding energy of a pair 5.62 Å apart, eV": 0.04, "the path's highest hop that moves the guest": {"in which": "the guest moves 3.04 Å", "its top over the lowest pair, eV": {"r²SCAN": 2.52, "PBEsol": 2.58, "RPBE": 2.4, "optB86b-vdW": 2.57}}, "directions": "That barrier is for travel in all three dimensions.", "agreement": "r²SCAN, PBEsol, RPBE and optB86b-vdW put the migration barrier from 3.00 to 3.30 eV, a spread of 9% of r²SCAN's value."}, "rates": {"about": "Each is log₁₀ of a rate in s⁻¹, as ν exp(−E/kT) with that functional's energy. ν is 10 THz, the frequency in a sine-shaped well of the limiting hop's r²SCAN height, length and mass. That leaves out the entropy and the number of equivalent hops, which can add two or more decades, and an error of 0.1 eV is 0.75 decades at 400 °C.", "one pair's passages over the highest saddle": {"100 °C": {"r²SCAN": -30.9, "PBEsol": -31.6, "RPBE": -27.5, "optB86b-vdW": -31.4}, "400 °C": {"r²SCAN": -11.3, "PBEsol": -11.7, "RPBE": -9.5, "optB86b-vdW": -11.6}, "800 °C": {"r²SCAN": -2.3, "PBEsol": -2.5, "RPBE": -1.1, "optB86b-vdW": -2.4}}}, "the lowest form, in r²SCAN": {"form": "The guest is on a site of N, 0.03 Å from its centre. Empty site: N (4.6 Å from the guest).", "guest's nearest atoms' distances, Å": {"Zr": [2.52, 2.52, 2.52, 2.52, 2.52, 2.55], "N": [3.26, 3.26, 3.26, 3.26, 3.27]}, "guest's Bader charge, e": -1.37, "guest's Bader volume, Å³": 19.8, "guest's moment, μB": 0.0, "relaxation volume, Å³": 16.4, "atoms around the guest (x y z from it, Å)": "Zr -0.04 0.00 -2.52; Zr -0.04 -2.52 0.00; Zr 2.52 0.01 0.01; Zr -0.03 0.01 2.52; Zr -0.03 2.52 0.01; Zr -2.55 0.01 0.01; N 2.29 0.00 -2.32; N 2.29 -2.32 0.00; N 2.29 2.33 0.00; N 2.29 0.00 2.33; N -0.03 -2.31 -2.31; N -0.03 2.32 -2.32; N -0.03 2.32 2.32; N -0.03 -2.32 2.32; N -2.35 0.01 -2.32; N -2.35 -2.32 0.01; N -2.35 0.00 2.33; N -2.35 2.33 0.00"}, "the highest saddle, in r²SCAN": {"on a hop in which": "an atom of N moves 3.32 Å", "that atom's nearest atoms' distances, Å": {"Zr": [2.01, 2.04, 2.11], "Ag": [2.17], "N": [2.57]}, "guest's nearest atoms' distances, Å": {"N": [2.17], "Zr": [2.52, 2.52, 2.52, 2.53, 2.57, 2.58]}, "guest's Bader charge, e": -1.1, "guest's Bader volume, Å³": 18.6, "guest's moment, μB": 0.0, "relaxation volume, Å³": 23.6, "atoms around the guest (x y z from it, Å)": "N 1.36 0.77 1.51; Zr -2.52 0.02 -0.03; Zr 0.10 2.52 0.01; Zr 0.00 -2.52 -0.04; Zr 0.01 0.02 -2.53; Zr 2.57 0.05 -0.07; Zr -0.13 -0.05 2.58; N 2.32 -2.28 -0.02; N -0.01 -2.30 2.31; N -2.32 -2.30 -0.02; N -2.30 0.02 -2.33; N 0.02 -2.30 -2.34; N -2.31 2.33 -0.02; N 0.02 2.35 -2.31; N -2.36 -0.01 2.33; N 2.35 0.01 -2.34; N 2.43 2.44 -0.13"}, "path": {"about": "Energies here are r²SCAN's with the quicker settings, over form A, which is the lowest with the final ones. These hops can be repeated without end, and each round advances the guest by 1.62 Å along [1 0 1] on average.", "forms": {"A": {"energy, eV": 0.0, "form": "The guest is on a site of N, 0.03 Å from its centre. Empty site: N (4.6 Å from the guest)."}, "B": {"energy, eV": 0.01, "form": "The guest is on a site of N, 0.1 Å from its centre. Empty site: N (3.1 Å from the guest)."}}, "hops": [{"from": "B", "to": "B", "in which": "an atom of N moves 3.32 Å", "top, eV": 3.22}, {"from": "B", "to": "B", "in which": "the guest moves 3.04 Å", "top, eV": 2.55}]}, "run_times": ["r²SCAN relaxation of the perfect supercell, in our DFT code (128 atoms): 57 s on 16 vCPUs (AMD EPYC).", "r²SCAN single points at the full cutoff, on the fine mesh with a search for lower electronic states, and on the coarse mesh, in our DFT code, 7 runs (127 to 128 atoms): 750 to 2,326 s each on 16 vCPUs (AMD EPYC, Intel Xeon).", "single points in PBEsol, RPBE, optB86b-vdW, in our DFT code, 4 runs (127 to 128 atoms): 121 to 1,481 s each on 8 vCPUs (AMD EPYC, Intel Xeon).", "relaxations of a reference crystal or molecule in each functional, in our DFT code, 8 runs (1 to 2 atoms): 6 to 15 s each on 8 vCPUs (AMD EPYC).", "a search for forms and paths with the learned potential PET-OMat-S 1.0, which only proposes structures (127 atoms): 843 s on 8 vCPUs (AMD EPYC).", "a stretch of the search for the lowest path, which is many r²SCAN relaxations and elastic bands, in our DFT code, 2 runs (127 atoms): 4 to 2,938 s each on 16 vCPUs (AMD EPYC).", "single points in HSE06, in our DFT code (127 atoms): 53 s on one H200.", "a search for single sites' forms with the learned potential PET-OMat-S 1.0, which only proposes structures, 2 runs (127 to 128 atoms): 132 to 353 s each on 4 vCPUs (AMD EPYC).", "r²SCAN relaxations of one site, in our DFT code, 2 runs (127 to 128 atoms): 57 to 105 s each on 8 vCPUs (AMD EPYC)."]}